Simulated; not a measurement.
{"formula": "Hf2SbTe2", "space_group": "P2_1/m", "property": "electric field gradients and quadrupole couplings", "method": {"name": "r²SCAN+rVV10", "program": "dft", "known_error": "In our tests on 74 crystals, 83 quadrupole couplings of various elements lay typically 10% from the measured ones, and within 25% four times in five, though small ones can be far off."}, "notes": ["The gradients are for atoms at rest. Vzz is the tensor's principal value of largest size. A coupling is the size of eQVzz/h, for the isotope's tabulated quadrupole moment Q (Stone, IAEA, INDC(NDS)-0833, 2021). A site's number counts its element's sites in the structure's order.", "Spin–orbit coupling is left out, which can move the gradients at and beside Hf, Sb and Te. In our tests it moved some heavy elements' by next to nothing, and Bi's in Bi₂Se₃ by over half."], "values": {"sites": {"Hf1": {"Vzz_1e21_V_per_m2": -11.6, "asymmetry": 0.41, "isotope": "177Hf", "quadrupole_coupling_size_MHz": 945, "highest_NQR_line_MHz": 199}, "Hf2": {"Vzz_1e21_V_per_m2": -17.7, "asymmetry": 0.05, "isotope": "177Hf", "quadrupole_coupling_size_MHz": 1442, "highest_NQR_line_MHz": 309}, "Sb": {"Vzz_1e21_V_per_m2": -6.61, "asymmetry": 0.19, "Vzz_axis": "at 44° to its shortest bond (to Hf)", "isotope": "121Sb", "quadrupole_coupling_size_MHz": 86.8, "highest_NQR_line_MHz": 25.9}, "Te1": {"Vzz_1e21_V_per_m2": 4.83, "asymmetry": 0.75}, "Te2": {"Vzz_1e21_V_per_m2": 5.79, "asymmetry": 0.51}}}, "structure": {"cell": {"a": 7.086, "b": 4.002, "c": 10.171, "beta": 104.45}, "sites": [["Hf", "2e", 0.129, 0.25, 0.1578], ["Hf", "2e", 0.256, 0.25, 0.4941], ["Sb", "2e", 0.9934, 0.25, 0.6739], ["Te", "2e", 0.5297, 0.25, 0.3245], ["Te", "2e", 0.7362, 0.25, 0.9992]], "relaxed_in": "r²SCAN+rVV10", "starting_structure": "a calculated one from the Alexandria database"}, "ground_state": {"method": "r²SCAN+rVV10", "program": "dft", "energy_above_hull_meV_per_atom": 43, "magnetic_order": "none"}, "notes_on_the_results": {"notes": ["By Löwdin's projections, Sb's p orbital along the axis of Vzz holds 1.30 electrons, and the two across it 1.22 each on average. These counts move charge from anions to cations, so they compare only between sites with like neighbours, and to about 0.03 electron. In our tests an imbalance of under 0.2 electron followed the gradient poorly.", "At Hf1, Hf2, Te1 and Te2, a coarser mesh of k-points may change the gradient by up to a quarter, or by 0.04 × 10²¹ V/m² where it is small."]}, "run_times": {"this_property": ["r²SCAN+rVV10 single point with electric field gradients, 2 runs (10 atoms): 46 s (700 k-points) and 1.7 min (1,400 k-points) on 16 vCPUs (Intel Xeon).", "r²SCAN+rVV10 single point (10 atoms, 336 k-points): 43 s on 16 vCPUs (Intel Xeon).", "Together these used 51 vCPU-minutes."]}}